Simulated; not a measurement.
{"formula": "HfZrSbAs", "space_group": "P6_3mc", "property": "Bader charges", "method": {"name": "r²SCAN, with Bader's analysis of the density", "program": "our DFT code", "known_error": "In our tests on over 100 crystals, our DFT code's and VASP's mean charges of an element differed by 0.01 e in the median, and by about 0.3 e at most, in perchlorates, where our DFT code's match a calculation with all the electrons."}, "notes": ["A Bader charge is not an oxidation state: in a salt it's usually smaller, and in an alloy it also counts how the atoms share the space.", "Our own script averages the atoms' charges, and gives any maximum of the density on a bond between two like atoms of a non-metal or metalloid to those atoms.", "Electrons between the atoms, as in an electride, count as an atom's unless the density has a maximum there.", "The values leave out spin–orbit coupling."], "structure": {"cell": {"a": 3.919, "c": 13.254}, "sites": [["Hf", "2b", "1/3", "2/3", 0], ["Zr", "2b", "1/3", "2/3", 0.2849], ["Sb", "2b", "1/3", "2/3", 0.6409], ["As", "2a", 0, 0, 0.3948]], "relaxed_in": "r²SCAN", "starting_structure": "a calculated one from the Open Quantum Materials Database"}, "values": {"mean_charges_e": {"Hf": 1.6, "Zr": 1.54, "Sb": -1.33, "As": -1.81}, "mean_basin_volumes_Å3": {"Hf": 15.0, "Zr": 15.3, "Sb": 31.9, "As": 25.9}}, "ground_state": {"method": "r²SCAN", "program": "our DFT code", "energy_above_hull_meV_per_atom": 0, "magnetic_order": "none"}, "run_times": {"this_property": ["Our DFT code, r²SCAN single point with Bader charges (8 atoms, 676 k-points): 42 s on 4 vCPUs (AMD EPYC)."]}}